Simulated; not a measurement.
{"formula": "TiPt3", "space_group": "Pm-3m", "property": "surface energy and work function", "of": {"face": "(1 0 0)", "termination": "half a plane of Pt, with TiPt at 1.96 Å beneath it as cut"}, "method": {"name": "r²SCAN on a slab", "program": "dft", "known_error": "In our r²SCAN tests, work functions were 0.2 eV too low on average and up to 0.7 (37 faces of 16 crystals), and five elements' mean surface energies within 21% of measurement; compounds' are untested."}, "notes": ["The surface stress is rough: in our test on one face of a metal, it went from 0.8 to 1.9 N/m with the mesh and the thickness.", "The cut leaves half of one plane on each side, and a face that ends in a whole plane can have very different values. The measurements needn't be of this ending.", "The cut breaks 39.0 Pt–Pt (2.77 Å) and 26.0 Ti–Pt (2.77 Å) bonds per nm², for the two new faces together.", "The slab is bare and stoichiometric. A learned potential (PET-OMat) chose its cut and starting positions, from which r²SCAN relaxed it. A reconstruction may have been missed, and no other thickness was tried.", "The values leave out spin–orbit coupling."], "structure": {"cell": {"a": 3.921}, "sites": [["Ti", "1a", 0, 0, 0], ["Pt", "3c", 0, 0.5, 0.5]], "relaxed_in": "r²SCAN", "starting_structure": "a measured one from the Crystallography Open Database", "slab": {"atoms": 32, "thickness_A": 15.7, "surface_cell": {"a": 5.54, "b": 5.54, "gamma": 90.0}}}, "values": {"surface_energy_J_per_m2": 2.31, "work_function_eV": 4.87, "tensile_surface_stress_averaged_over_directions_N_per_m": 2.4, "outer_atoms_move_out_from_slab_middle_A": {"Pt": -0.3}}, "measured": ["The measured work function is 5.02 eV, for the clean (111) face, by ultraviolet photoelectron spectroscopy, on a single crystal (Moors et al., AVS 56th International Symposium & Exhibition, 2009).", "A measured value depends on the face, and on how clean and flat the surface was."], "ground_state": {"method": "r²SCAN", "program": "dft", "energy_above_hull_meV_per_atom": 0, "magnetic_order": "none"}, "notes_on_the_results": {"notes": ["Another cut of this face gives 2.34 J/m², as the mean of its two sides."]}, "run_times": {"this_property": ["The learned potential PET-OMat, first guess at the structure, which DFT may not use (4 atoms): 13 s on 4 vCPUs (AMD EPYC).", "The learned potential PET-OMat, screening and relaxations of candidate slabs, 3 runs (at most 112 atoms): from 26 s (1 face) to 72 s (8 faces) on 16 vCPUs (AMD EPYC), summing to 2.2 min.", "r²SCAN relaxation in a fixed cell, 6 runs (cell with vacuum): from 46 s (28 atoms, 49 k-points, 4 steps) to 5.2 min (48 atoms, 35 k-points, 4 steps) on 16 vCPUs, summing to 17 min.", "r²SCAN single point, 5 runs (cell with vacuum): from 17 s (28 atoms, 100 k-points) to 2.7 min (48 atoms, 70 k-points) on 16 vCPUs (AMD EPYC), summing to 7.6 min.", "r²SCAN single point, 6 runs: from 20 s (4 atoms, 3,332 k-points) to 2.2 min (16 atoms, 196 k-points, cell with vacuum) on 4 vCPUs (AMD EPYC), summing to 6.9 min.", "Together these used 7.5 vCPU-hours.", "These runs were for 6 cuts of its faces together."]}}